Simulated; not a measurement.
{"property": "hyperfine couplings of a paramagnetic defect, as ESR and ENDOR would see them", "host": "monoclinic ZrO₂", "formula": "ZrO2", "defect": "C on a site of O next to Nb on a site of Zr", "symbol": "C_O–Nb_Zr", "charge": 0, "spin_S": "1/2", "lies_on": "site 1 of O's 2 kinds (4 Zr at a mean 2.21 Å in the crystal)", "method": "Every coupling is calculated by DFT, and not measured, in the plane-wave PAW program VASP 6.6.1 (a patched build), with the tensors as in Szász, Hornos, Marsman and Gali (Phys. Rev. B 88, 075202). Each is under its method's name: the screened hybrid HSE06; DD-PBE0, an unscreened hybrid with a share of 1/ε∞ = 0.206 of exact exchange (with ε∞ from r²SCAN in our DFT code); the meta-GGA r²SCAN; or the GGA PBEsol. With less exact exchange a trapped carrier tends to spread further. The cell has 144 sites, on r²SCAN's lattice from our DFT code, with the Γ point alone, a cutoff of 400 eV and the PAW files C, Nb_sv, O and Zr_sv_GW. The starting structure and the spin came from an earlier search over sites, shapes and spins, in r²SCAN and HSE06 in our DFT code. HSE06 relaxed it at that spin, aiming at forces under 0.05 eV/Å. Each method was then made self-consistent at that one structure and spin, from HSE06's orbitals. The contact term includes VASP's perturbative term for the core's polarisation at C, Nb and O, which VASP finds with a GGA's potential in every method. It leaves out the frozen core's polarisation at Zr. The calculation is scalar-relativistic, with no spin–orbit coupling, and so has no g shift and no orbital term. It has no vibrations either. Nuclear spins, moments and abundances are from EasySpin's table, after Stone (IAEA INDC(NDS)-0658 and 0650).", "lab_check": "For transition-metal guests' own nuclei, the method missed its check against 28 measured couplings: HSE06's median error in a coupling's size was 39%, with 8 within 30%. DD-PBE0's was 39%, r²SCAN's 51% and PBEsol's 48%. Even the 16 d³ and d⁵ ions of V to Fe, which have little orbital moment, were all too small in size in HSE06, by 30 to 57%. The 5 d⁷ and d⁸ ions of Co, Ni and Cu, whose orbital term is left out, were all too large, by 15 to 216%. For nuclei other than transition-metal guests' own, the method passed its check against 73 measured couplings of 45 centres: HSE06's median error in a coupling's size was 7%, with 65 within 30%. DD-PBE0's was 7%, r²SCAN's 10% and PBEsol's 19%. HSE06's median error in 16 measured quadrupole couplings' sizes was 8%, and 58 of 71 centres had the point group of their source's model. Signs weren't checked, and many of the measured values were read from abstracts or from others' tables. Another 8 measured centres have no finished calculation.", "known_error": "In tests in HSE06 on a few centres, the largest coupling of the atom with the most spin changed by up to 7% in a cell twice as large (5 centres, in SiC, AlN, Si₃N₄ and HfO₂), by up to 3% with a higher cutoff and finer grids (9 centres), and by under 1% when relaxed further (10). In the first two of those tests, weaker couplings changed by up to 11% and 6%. All of those were at the Γ point. For five more centres in smaller cells of InGaZnO₄, In₂O₃ and ZnO, three of them at a mean-value point, the higher cutoff and finer grids changed none by over 4%. In narrower gaps the spin reaches further, and the errors are larger: for Se⁺ in Si, in PBEsol, 512 sites on a mesh changed the nearest Si's coupling by about 20%, and a weaker one by over a factor of two. Each PAW file was tested on a few small radicals or free ions, against all-electron X2C in PySCF in the same functional, with the coupling's operator by our own code. Each isotope below has VASP's error in a for the worst test with s-like spin, and for the worst with pure p or d spin, whose a comes from polarisation alone, where there was such a test. Those errors are percentages of the all-electron HSE06 value, and a positive one lies on the side away from zero. With p or d spin, much of r²SCAN's and PBEsol's difference from HSE06 in a is this error in the core's treatment, so b and the atoms' spins compare the functionals more fairly. The field gradients weren't tested in that way. Quadrupole couplings of B, Zn, Ga, Ge and In may be somewhat off. Searching 61 defects again, with three times the random moves, found a lower state at 7 of their 183 stable charges (4%).", "definitions": "Couplings are for H = S·A·I, with the state's whole spin S, and include the sign of the isotope's magnetic moment. The isotropic part a is the contact term. The axial part b is half of the dipolar principal value of largest size, so an axial tensor has a + 2b along its axis and a − b across it. At g = 2, 28.0 MHz splits a line by 1 mT. Vzz is the electric field gradient's principal value of largest size, and η is |Vxx − Vyy|/|Vzz|. In the methods other than HSE06, b and Vzz are from the principal values whose axes lie nearest to HSE06's. An atom's spin is the net spin, in electrons, of all the space that is nearer to it than to any other atom, so a vacancy's is shared among its neighbours. The parts by angular momentum are those within its PAW sphere, which misses much of a diffuse orbital and can take in some of a neighbour's. Places are in Å from the defect's middle. They and the axes are in the Cartesian frame of the primitive cell below. A small v is a vacancy.", "notes": ["In the search this charge was never the lowest, at any Fermi level in the gap, so it would be seen only out of equilibrium, as after light or irradiation.", "A small a of Zr is rough, and wasn't used in finding the point group. The couplings were calculated with VASP's fine grid doubled. "], "structure_in_HSE06": {"in_words": "One C lies on a 4-fold site of O, with 1 Nb at 2.01 Å, 3 Zr at 2.27 to 2.38 Å and 6 O at 2.54 to 2.89 Å. One Nb lies on a 7-fold site of Zr, with 6 O at 1.94 to 2.33 Å and 1 C at 2.01 Å. Those two atoms are 2.01 Å apart.", "atoms_as_element_x_y_z_spin": ["C -0.27 -0.72 -0.64 0.70", "Nb 0.27 0.72 0.64 -0.02", "O 1.42 2.12 -0.06 0.01", "O 1.94 -0.40 0.95 0.02", "O -1.26 1.75 1.58 0.00", "O 1.00 1.30 2.57 0.00", "O -0.86 1.73 -1.00 0.06", "Zr -1.98 -1.92 0.24 0.03", "O -0.84 -0.89 1.91 0.03", "Zr 0.69 -2.38 -2.00 0.00", "Zr -1.57 0.21 -2.41 0.07", "O -2.76 -1.27 -1.66 0.01", "O 0.00 -0.91 -3.40 0.02", "O -0.87 -3.52 -1.00 0.01", "O 1.45 -3.05 -0.08 0.02", "O 2.45 -1.32 -1.71 0.00"]}, "spin_on_all_atoms_by_element": {"HSE06": {"C": 0.7, "Nb": -0.01, "O": 0.21, "Zr": 0.11}, "DD-PBE0": {"C": 0.69, "Nb": -0.01, "O": 0.21, "Zr": 0.11}, "r²SCAN": {"C": 0.68, "Nb": -0.01, "O": 0.22, "Zr": 0.11}, "PBEsol": {"C": 0.62, "Nb": 0.0, "O": 0.26, "Zr": 0.12}}, "isotopes": {"¹³C": {"I": "1/2", "γ/2π_MHz/T": 10.708, "natural_abundance_percent": 1.07, "tests_on_radicals": {"with s-like spin": {"all_electron_a_in_HSE06_MHz": 288, "VASP's_error_percent": {"HSE06": 1, "r²SCAN": 9, "PBEsol": 5}}, "with pure p spin": {"all_electron_a_in_HSE06_MHz": 83.2, "VASP's_error_percent": {"HSE06": 5, "r²SCAN": 40, "PBEsol": 19}}, "VASP's_error_in_b_in_HSE06_percent": 3}}, "⁹³Nb": {"I": "9/2", "γ/2π_MHz/T": 10.452, "Q_barn": -0.32, "natural_abundance_percent": 100.0, "tests_on_radicals": {"with pure d spin": {"all_electron_a_in_HSE06_MHz": -672, "VASP's_error_percent": {"HSE06": -18, "r²SCAN": -32, "PBEsol": -20}}}}, "⁹¹Zr": {"I": "5/2", "γ/2π_MHz/T": -3.975, "Q_barn": -0.176, "natural_abundance_percent": 11.22, "tests_on_radicals": {"with pure d spin": {"all_electron_a_in_HSE06_MHz": 241, "VASP's_error_percent": {"HSE06": 16, "r²SCAN": 58}}, "with s-like spin": {"all_electron_a_in_HSE06_MHz": -255, "VASP's_error_percent": {"HSE06": -12, "r²SCAN": -9, "PBEsol": -10}}, "VASP's_error_in_b_in_HSE06_percent": 0}}, "¹⁷O": {"I": "5/2", "γ/2π_MHz/T": -5.774, "Q_barn": -0.0256, "natural_abundance_percent": 0.038, "tests_on_radicals": {"with s-like spin": {"all_electron_a_in_HSE06_MHz": -275, "VASP's_error_percent": {"HSE06": 3, "r²SCAN": 15, "PBEsol": 6}}, "with pure p spin": {"all_electron_a_in_HSE06_MHz": -58.8, "VASP's_error_percent": {"HSE06": 5, "r²SCAN": 69, "PBEsol": 19}}, "VASP's_error_in_b_in_HSE06_percent": 2}}}, "about_the_shells": "No symmetry was imposed on the runs. The approximate point group has those of the crystal's operations that keep the nearby atoms within 0.07 Å (0.2 Å in a flexible network, if its bonds match), and the main spins and their couplings within 15%, in HSE06 or on a mesh if one was run. Spins and tensors are averaged over it, since the supercell and its k-point often have less symmetry than the defect. Where they split like nuclei by more than that, the group found is too low. A shell is the nuclei of one element that lie about as far from the defect's middle and whose principal values match within about 5% of the largest, by symmetry or by chance. Its values are their mean, and its place, neighbours and axis are those of one of them. Only the defect's own atoms, those with the most spin and the most strongly coupled are given, and none that lies nearly as close to the defect's image in the next cell. The values are for one frozen structure, whose spin can be gathered on fewer atoms than ESR finds. A real centre that hops or tunnels between like distortions shows their average, and one on another of the host's sites may differ.", "approximate_point_group": "C1", "shells": [{"nucleus": "¹³C", "count": 1, "role": "the defect's own and the one with the most spin in HSE06", "place_Å": "-0.27 -0.72 -0.64", "neighbours": "1 Nb at 2.01 Å and 3 Zr at 2.27 to 2.38 Å", "spin_on_each_atom": {"HSE06": 0.696, "DD-PBE0": 0.688, "r²SCAN": 0.681, "PBEsol": 0.625}, "spin_in_its_sphere_in_HSE06": {"s": 0.016, "p": 0.339}, "isotropic_a_MHz": {"HSE06": 32.0, "DD-PBE0": 30.2, "r²SCAN": 82.3, "PBEsol": 32.8}, "core's_part_of_a_in_HSE06_MHz": -68.7, "axial_b_MHz": {"HSE06": 56.7, "DD-PBE0": 56.4, "r²SCAN": 58.1, "PBEsol": 50.8}, "principal_values_in_HSE06_MHz": [145, -26.4, -22.9], "axis_of_b_in_HSE06": "-0.25 0.70 -0.66"}, {"nucleus": "⁹³Nb", "count": 1, "role": "the defect's own", "place_Å": "0.27 0.72 0.64", "from_the_nearest_atom_with_the_most_spin_Å": 2.01, "neighbours": "6 O at 1.94 to 2.33 Å and 1 C at 2.01 Å", "spin_on_each_atom": {"HSE06": -0.015, "DD-PBE0": -0.013, "r²SCAN": -0.011, "PBEsol": -0.002}, "spin_in_its_sphere_in_HSE06": {"s": -0.001, "p": -0.001, "d": -0.02}, "isotropic_a_MHz": {"HSE06": -35.4, "DD-PBE0": -34.8, "r²SCAN": -46.5, "PBEsol": -28.5}, "core's_part_of_a_in_HSE06_MHz": 1.23, "axial_b_MHz": {"HSE06": 5.17, "DD-PBE0": 5.18, "r²SCAN": 4.61, "PBEsol": 5.46}, "principal_values_in_HSE06_MHz": [-43.1, -38.1, -25.1], "axis_of_b_in_HSE06": "-0.06 0.99 -0.14", "quadrupole_coupling_eQVzz/h_MHz": {"HSE06": 95.3, "DD-PBE0": 95.7, "r²SCAN": 92.5, "PBEsol": 96.6}, "η_in_HSE06": 0.81}, {"nucleus": "⁹¹Zr", "count": 1, "place_Å": "-1.57 0.21 -2.41", "from_the_nearest_atom_with_the_most_spin_Å": 2.38, "neighbours": "6 O at 2.04 to 2.29 Å and 1 C at 2.38 Å", "spin_on_each_atom": {"HSE06": 0.072, "DD-PBE0": 0.072, "r²SCAN": 0.071, "PBEsol": 0.067}, "spin_in_its_sphere_in_HSE06": {"s": 0.011, "p": 0.007, "d": 0.04, "f": 0.001}, "isotropic_a_MHz": {"HSE06": -51.2, "DD-PBE0": -49.0, "r²SCAN": -48.3, "PBEsol": -38.1}, "axial_b_MHz": {"HSE06": -13.1, "DD-PBE0": -13.0, "r²SCAN": -13.0, "PBEsol": -12.4}, "principal_values_in_HSE06_MHz": [-77.4, -39.4, -36.9], "axis_of_b_in_HSE06": "0.59 -0.40 0.70", "quadrupole_coupling_eQVzz/h_MHz": {"HSE06": -21.5, "DD-PBE0": -21.5, "r²SCAN": -21.3, "PBEsol": -21.2}, "η_in_HSE06": 0.3}, {"nucleus": "¹⁷O", "count": 1, "place_Å": "-0.86 1.73 -1.00", "from_the_nearest_atom_with_the_most_spin_Å": 2.54, "neighbours": "3 Zr at 2.15 to 2.27 Å and 1 Nb at 2.23 Å", "spin_on_each_atom": {"HSE06": 0.064, "DD-PBE0": 0.065, "r²SCAN": 0.064, "PBEsol": 0.07}, "spin_in_its_sphere_in_HSE06": {"s": 0.003, "p": 0.05}, "isotropic_a_MHz": {"HSE06": -24.8, "DD-PBE0": -23.8, "r²SCAN": -27.1, "PBEsol": -19.0}, "core's_part_of_a_in_HSE06_MHz": 8.16, "axial_b_MHz": {"HSE06": -10.5, "DD-PBE0": -10.5, "r²SCAN": -10.5, "PBEsol": -10.9}, "principal_values_in_HSE06_MHz": [-45.7, -14.6, -14.1], "axis_of_b_in_HSE06": "-0.42 0.88 -0.23", "quadrupole_coupling_eQVzz/h_MHz": {"HSE06": -1.66, "DD-PBE0": -1.68, "r²SCAN": -1.65, "PBEsol": -1.8}, "η_in_HSE06": 0.43}, {"nucleus": "⁹¹Zr", "count": 1, "place_Å": "-1.98 -1.92 0.24", "from_the_nearest_atom_with_the_most_spin_Å": 2.27, "neighbours": "6 O at 2.04 to 2.32 Å and 1 C at 2.27 Å", "spin_on_each_atom": {"HSE06": 0.026, "DD-PBE0": 0.026, "r²SCAN": 0.024, "PBEsol": 0.028}, "spin_in_its_sphere_in_HSE06": {"s": 0.003, "p": 0.003, "d": 0.011, "f": 0.001}, "isotropic_a_MHz": {"HSE06": -25.2, "DD-PBE0": -23.5, "r²SCAN": -20.0, "PBEsol": -21.2}, "axial_b_MHz": {"HSE06": -5.34, "DD-PBE0": -5.33, "r²SCAN": -5.37, "PBEsol": -5.24}, "principal_values_in_HSE06_MHz": [-35.9, -21.1, -18.6], "axis_of_b_in_HSE06": "0.93 0.25 -0.26", "quadrupole_coupling_eQVzz/h_MHz": {"HSE06": -26.8, "DD-PBE0": -26.7, "r²SCAN": -26.6, "PBEsol": -26.2}, "η_in_HSE06": 0.13}, {"nucleus": "¹⁷O", "count": 1, "place_Å": "-0.84 -0.89 1.91", "from_the_nearest_atom_with_the_most_spin_Å": 2.63, "neighbours": "3 Zr at 2.14 to 2.27 Å and 1 Nb at 2.33 Å", "spin_on_each_atom": {"HSE06": 0.03, "DD-PBE0": 0.03, "r²SCAN": 0.031, "PBEsol": 0.035}, "spin_in_its_sphere_in_HSE06": {"s": 0.002, "p": 0.022}, "isotropic_a_MHz": {"HSE06": -15.7, "DD-PBE0": -15.4, "r²SCAN": -17.3, "PBEsol": -13.9}, "core's_part_of_a_in_HSE06_MHz": 3.51, "axial_b_MHz": {"HSE06": -4.69, "DD-PBE0": -4.77, "r²SCAN": -5.08, "PBEsol": -5.29}, "principal_values_in_HSE06_MHz": [-25.1, -11.1, -10.9], "axis_of_b_in_HSE06": "-0.47 0.17 0.87", "quadrupole_coupling_eQVzz/h_MHz": {"HSE06": -1.54, "DD-PBE0": -1.54, "r²SCAN": -1.51, "PBEsol": -1.51}, "η_in_HSE06": 0.38}, {"nucleus": "¹⁷O", "count": 1, "place_Å": "1.45 -3.05 -0.08", "from_the_nearest_atom_with_the_most_spin_Å": 2.95, "neighbours": "3 Zr at 2.05 to 2.17 Å", "spin_on_each_atom": {"HSE06": 0.023, "DD-PBE0": 0.024, "r²SCAN": 0.024, "PBEsol": 0.026}, "spin_in_its_sphere_in_HSE06": {"s": 0.001, "p": 0.016}, "isotropic_a_MHz": {"HSE06": -6.71, "DD-PBE0": -6.46, "r²SCAN": -7.84, "PBEsol": -5.14}, "core's_part_of_a_in_HSE06_MHz": 2.61, "axial_b_MHz": {"HSE06": -3.39, "DD-PBE0": -3.43, "r²SCAN": -3.62, "PBEsol": -3.62}, "principal_values_in_HSE06_MHz": [-13.5, -3.38, -3.27], "axis_of_b_in_HSE06": "-0.63 0.78 0.05", "quadrupole_coupling_eQVzz/h_MHz": {"HSE06": -0.62, "DD-PBE0": -0.59, "r²SCAN": -0.51, "PBEsol": -0.53}, "η_in_HSE06": 0.19}, {"nucleus": "¹⁷O", "count": 1, "place_Å": "1.94 -0.40 0.95", "from_the_nearest_atom_with_the_most_spin_Å": 2.74, "neighbours": "1 Nb at 2.03 Å and 2 Zr at 2.10 to 2.16 Å", "spin_on_each_atom": {"HSE06": 0.016, "DD-PBE0": 0.016, "r²SCAN": 0.017, "PBEsol": 0.019}, "spin_in_its_sphere_in_HSE06": {"s": 0.001, "p": 0.012}, "isotropic_a_MHz": {"HSE06": -6.76, "DD-PBE0": -6.57, "r²SCAN": -7.2, "PBEsol": -5.66}, "core's_part_of_a_in_HSE06_MHz": 1.99, "axial_b_MHz": {"HSE06": -2.84, "DD-PBE0": -2.88, "r²SCAN": -3.04, "PBEsol": -3.09}, "principal_values_in_HSE06_MHz": [-12.4, -4.23, -3.59], "axis_of_b_in_HSE06": "0.87 0.35 0.33", "quadrupole_coupling_eQVzz/h_MHz": {"HSE06": -1.71, "DD-PBE0": -1.65, "r²SCAN": -1.51, "PBEsol": -1.36}, "η_in_HSE06": 0.2}], "agreement_between_methods": {"about": "Each is against HSE06. The overlap is 1 − Σ|s − s′|/Σ(|s| + |s′|) over all atoms, and is 1 where their spins are the same. The counts and the mean are over the shells above that have a principal value of 5 MHz or more in HSE06, and the mean is of the changes' sizes, in the principal value whose axis lies nearest to that of HSE06's largest. DD-PBE0 has nearly HSE06's share of exact exchange in this host, so their agreement is little test.", "DD-PBE0": {"overlap_of_the_atoms'_spins": 0.99, "shells_with_the_same_sign_of_a": "8 of 8", "same_strongest_shell": true, "mean_change_in_the_largest_principal_value_percent": 2}, "r²SCAN": {"overlap_of_the_atoms'_spins": 0.98, "shells_with_the_same_sign_of_a": "8 of 8", "same_strongest_shell": true, "mean_change_in_the_largest_principal_value_percent": 14}, "PBEsol": {"overlap_of_the_atoms'_spins": 0.92, "shells_with_the_same_sign_of_a": "8 of 8", "same_strongest_shell": true, "mean_change_in_the_largest_principal_value_percent": 10}}, "host_crystal": {"space_group": "P2_1/c", "primitive_cell_Å": ["5.1534 0.0000 -0.0098", "0.0000 5.2249 0.0000", "-0.8617 0.0000 5.2606"], "supercell_matrix": [[-1, -2, -1], [1, -2, 1], [-2, 1, 1]], "nearest_image_Å": 12.5}, "run_times": ["a rough start in PBEsol or PBEsol+U, an HSE06 relaxation, and the couplings in HSE06 and then in the three other methods, in VASP (144 atoms): 8,577 s on 16 vCPUs (AMD EPYC)."]}